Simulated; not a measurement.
{"material": "amorphous Ga₀.₈Hf₀.₂O₁.₃₇N₀.₁₅ on Si", "family": "amorphous insulators on silicon, germanium and other cubic channels", "design": {"channel": "Si", "host": "Ga", "guest": "Hf", "share": 0.2, "nitrogen": 0.1}, "what": "one periodic stack of amorphous Ga₀.₈Hf₀.₂O₁.₃₇N₀.₁₅ and Si(001), with two interfaces", "formula": "Ga44Hf11N10O89Si88", "method": "A stack is periodic, with two abrupt interfaces on Si(001), and has no native oxide, interlayer, hydrogen or fixed charge. The insulator has just enough extra anions to take the electrons of the faces' cut bonds. The insulator was melted and quenched between the faces by the learned potential PET-MAD, with every mass set to 25 u, under restraints that keep the channel whole, its back bonds free of anions, the anions apart and the film unpolarised. Then r²SCAN relaxed it for up to about eight steps at one k-point, with the channel's inner planes held, and lined up the two sides by the potentials at their atoms. The insulator's edges are medians over 6 cells of the glass alone, which PET-MAD quenched and r²SCAN relaxed. They are from PBE0 with 1/ε∞ of exact exchange, in one snapshot of PET-MAD's zero-point and 300 K vibrations. The channel's edges are HSE06's at r²SCAN's lattice, with the valence edge raised as spin–orbit coupling raises r²SCAN's. The code is our DFT code, but for the channel's lattice and spin–orbit shift and the glass's ε∞, which are VASP's.", "check_against_measurements": {"summary": "This method failed its check, against internal photoemission from one group on 12 channels and photoemission from seven groups on silicon. Between channels, a change in the insulator's conduction edge over the channel's valence edge was 0.68 eV off (root mean square), where 0.5 was allowed and predicting no change gives 0.70. A change of insulator was 0.69 eV off for electrons, against 0.64, and 0.87 for holes, against 0.92. Without silica, both were about twice as far off as predicting no change. Against internal photoemission, the conduction edges of insulators other than silica lay 0.5 eV too low on silicon, on average, and 0.5 eV too high on germanium. Barriers for holes were 0.7 eV too high on average, and Al₂O₃'s and HfO₂'s on silicon 0.9 to 2.3 eV too high. Nine of the alloy channels weren't compared, SiGe among them. The channel's gap, which the barrier for electrons subtracts, is unchecked, as are the density, the permittivity and the bonds.", "properties": {}}, "caveats": ["The potential feels no long-range field, and it sets where the ions near the interface end up, and so the interface's dipole. Melting eight pairs again in r²SCAN moved their mean barriers by up to 0.7 eV, and the standard errors leave that out.", "A stack has a gap if r²SCAN gives it over 0.3 eV at its one k-point. The others are averaged in, and the mean is unsound if they are the majority.", "By our own rule, a cell is partly crystallised if its cations' strongest Bragg peak is over half a perfect crystal's. Glassy ones have 0.15 to 0.4 of it, and some lie between.", "The hybrid's gaps of these glasses can miss those of real films by about 2 eV either way. Silica's is 9.9 eV against a measured 8.9 (Afanas'ev and Stesmans, 2000)."], "this_stack": {"electron_barrier_ev": null, "hole_barrier_ev": null, "r2scan_gap_at_one_k_point_ev": 0.007}, "mean_of_all_stacks": {"electron_barrier_ev": null, "hole_barrier_ev": null, "percent_with_a_gap": 20.0}, "partly_crystallised": false, "strongest_bragg_peak_of_the_cations": 0.168, "mean_atom_of_the_channel_faces": {"bonds_to_insulator_anions": 2.0, "bonds_to_insulator_cations": 0.0, "bonds_along_the_face": 0.0, "share_with_under_four_bonds": 0.0}, "largest_force_left_ev_angstrom": 0.128, "quench_ps": 14.4, "structure_from_learned_potential": {"lattice_angstrom": [[10.88, 0.0, 0.0], [0.0, 10.88, 0.0], [0.0, 0.0, 33.232]], "sites_fractional": [["Si", 0.0327, 0.0128, 0.413], ["Si", 0.2285, 0.2333, 0.4108], ["Si", 0.975, 0.4851, 0.4087], ["Si", 0.2778, 0.7704, 0.4096], ["Si", 0.487, 0.9763, 0.4133], ["Si", 0.7646, 0.2783, 0.4139], ["Si", 0.5311, 0.521, 0.4135], ["Si", 0.7245, 0.7377, 0.403], ["Si", 0.1205, 0.3737, 0.3694], ["Si", 0.3783, 0.126, 0.3724], ["Si", 0.1339, 0.8771, 0.3685], ["Si", 0.3801, 0.6207, 0.3711], ["Si", 0.6287, 0.3788, 0.3691], ["Si", 0.8742, 0.1216, 0.375], ["Si", 0.6145, 0.8758, 0.365], ["Si", 0.8734, 0.6266, 0.3667], ["Si", 0.9951, 0.2463, 0.3292], ["Si", 0.256, 0.0036, 0.3279], ["Si", 0.0033, 0.7528, 0.3282], ["Si", 0.25, 0.499, 0.3295], ["Si", 0.5009, 0.2506, 0.3296], ["Si", 0.7512, 0.0027, 0.3294], ["Si", 0.494, 0.7456, 0.3263], ["Si", 0.7501, 0.5006, 0.3264], ["Si", 0.125, 0.125, 0.2865], ["Si", 0.375, 0.375, 0.2865], ["Si", 0.125, 0.625, 0.2865], ["Si", 0.375, 0.875, 0.2865], ["Si", 0.625, 0.125, 0.2865], ["Si", 0.875, 0.375, 0.2865], ["Si", 0.625, 0.625, 0.2865], ["Si", 0.875, 0.875, 0.2865], ["Si", 0.0, 0.0, 0.2455], ["Si", 0.25, 0.25, 0.2455], ["Si", 0.0, 0.5, 0.2455], ["Si", 0.25, 0.75, 0.2455], ["Si", 0.5, 0.0, 0.2455], ["Si", 0.75, 0.25, 0.2455], ["Si", 0.5, 0.5, 0.2455], ["Si", 0.75, 0.75, 0.2455], ["Si", 0.125, 0.375, 0.2046], ["Si", 0.375, 0.125, 0.2046], ["Si", 0.125, 0.875, 0.2046], ["Si", 0.375, 0.625, 0.2046], ["Si", 0.625, 0.375, 0.2046], ["Si", 0.875, 0.125, 0.2046], ["Si", 0.625, 0.875, 0.2046], ["Si", 0.875, 0.625, 0.2046], ["Si", 0.0, 0.25, 0.1637], ["Si", 0.25, 0.0, 0.1637], ["Si", 0.0, 0.75, 0.1637], ["Si", 0.25, 0.5, 0.1637], ["Si", 0.5, 0.25, 0.1637], ["Si", 0.75, 0.0, 0.1637], ["Si", 0.5, 0.75, 0.1637], ["Si", 0.75, 0.5, 0.1637], ["Si", 0.125, 0.125, 0.1228], ["Si", 0.375, 0.375, 0.1228], ["Si", 0.125, 0.625, 0.1228], ["Si", 0.375, 0.875, 0.1228], ["Si", 0.625, 0.125, 0.1228], ["Si", 0.875, 0.375, 0.1228], ["Si", 0.625, 0.625, 0.1228], ["Si", 0.875, 0.875, 0.1228], ["Si", 0.005, 0.9979, 0.0776], ["Si", 0.2518, 0.2466, 0.08], ["Si", 0.9993, 0.5006, 0.0812], ["Si", 0.2444, 0.7512, 0.0821], ["Si", 0.5034, 0.0028, 0.081], ["Si", 0.7539, 0.2449, 0.0773], ["Si", 0.5114, 0.4901, 0.0841], ["Si", 0.7485, 0.7536, 0.0836], ["Si", 0.1344, 0.3854, 0.0402], ["Si", 0.3739, 0.1133, 0.0372], ["Si", 0.1298, 0.8674, 0.0341], ["Si", 0.3846, 0.623, 0.0505], ["Si", 0.6281, 0.3768, 0.0363], ["Si", 0.8803, 0.1178, 0.0328], ["Si", 0.639, 0.884, 0.0411], ["Si", 0.8641, 0.6259, 0.0433], ["Si", 0.0186, 0.2563, 0.9983], ["Si", 0.2995, 0.9465, 0.9924], ["Si", 0.978, 0.7443, 0.9986], ["Si", 0.2978, 0.4944, 0.0029], ["Si", 0.478, 0.2651, 0.9993], ["Si", 0.7805, 0.9521, 0.9883], ["Si", 0.5048, 0.7487, 0.0111], ["Si", 0.7127, 0.5483, 0.9968], ["O", 0.766, 0.6537, 0.5742], ["Ga", 0.7799, 0.7822, 0.6103], ["O", 0.6812, 0.9142, 0.5919], ["Ga", 0.5832, 0.336, 0.8341], ["Ga", 0.9864, 0.486, 0.699], ["O", 0.0271, 0.3241, 0.6732], ["O", 0.3941, 0.9413, 0.6313], ["Ga", 0.1829, 0.3484, 0.8716], ["Hf", 0.144, 0.1659, 0.6976], ["O", 0.6347, 0.6295, 0.4225], ["O", 0.0127, 0.0751, 0.7228], ["O", 0.883, 0.1762, 0.832], ["O", 0.9468, 0.8309, 0.6048], ["O", 0.1295, 0.1254, 0.4236], ["O", 0.5333, 0.2075, 0.9577], ["Ga", 0.4622, 0.463, 0.6924], ["O", 0.9858, 0.8166, 0.7491], ["Ga", 0.1914, 0.1926, 0.5714], ["N", 0.7782, 0.5357, 0.9485], ["O", 0.0875, 0.7347, 0.8218], ["O", 0.5924, 0.85, 0.822], ["O", 0.7137, 0.01, 0.9481], ["Ga", 0.2511, 0.6943, 0.5026], ["Ga", 0.5677, 0.3253, 0.7496], ["Ga", 0.3614, 0.1541, 0.869], ["Ga", 0.7001, 0.6628, 0.5195], ["O", 0.2973, 0.4755, 0.8486], ["Hf", 0.1513, 0.8384, 0.7801], ["O", 0.3202, 0.0532, 0.696], ["N", 0.7922, 0.9919, 0.5099], ["Ga", 0.0569, 0.7093, 0.5869], ["Hf", 0.3534, 0.555, 0.9083], ["O", 0.5319, 0.6189, 0.821], ["N", 0.2485, 0.8063, 0.7129], ["O", 0.3775, 0.7192, 0.8845], ["O", 0.8533, 0.7157, 0.4983], ["O", 0.004, 0.936, 0.4533], ["Hf", 0.3168, 0.9329, 0.5719], ["O", 0.1424, 0.5346, 0.6803], ["Ga", 0.6623, 0.8487, 0.7715], ["O", 0.4648, 0.0066, 0.5447], ["O", 0.3515, 0.5258, 0.7382], ["N", 0.6906, 0.2513, 0.4584], ["Ga", 0.2079, 0.121, 0.7913], ["O", 0.4092, 0.8412, 0.9866], ["Ga", 0.6458, 0.8999, 0.6894], ["Hf", 0.3809, 0.5453, 0.8004], ["O", 0.3257, 0.8424, 0.5175], ["O", 0.5933, 0.4844, 0.6508], ["Ga", 0.8503, 0.5025, 0.5668], ["O", 0.2723, 0.2711, 0.6587], ["O", 0.0443, 0.0975, 0.896], ["Ga", 0.3302, 0.6435, 0.6144], ["O", 0.3788, 0.3737, 0.9887], ["O", 0.9621, 0.462, 0.5257], ["Ga", 0.3442, 0.3745, 0.493], ["O", 0.7003, 0.734, 0.8858], ["O", 0.7557, 0.2798, 0.9097], ["Hf", 0.4247, 0.1529, 0.6533], ["Hf", 0.6928, 0.6003, 0.6892], ["Ga", 0.8584, 0.3195, 0.8626], ["N", 0.108, 0.6706, 0.5337], ["O", 0.8052, 0.3724, 0.5983], ["O", 0.2683, 0.9871, 0.947], ["O", 0.8085, 0.957, 0.6874], ["O", 0.6561, 0.2413, 0.7892], ["O", 0.2472, 0.2222, 0.8326], ["Ga", 0.7202, 0.8855, 0.8606], ["Hf", 0.0071, 0.4989, 0.9309], ["O", 0.4279, 0.751, 0.5858], ["O", 0.1421, 0.024, 0.5694], ["Ga", 0.9219, 0.2735, 0.6255], ["O", 0.113, 0.1554, 0.9814], ["O", 0.203, 0.7758, 0.6152], ["Ga", 0.7431, 0.1064, 0.8083], ["O", 0.8726, 0.382, 0.422], ["Hf", 0.4132, 0.8274, 0.8403], ["Ga", 0.2639, 0.6331, 0.7056], ["Ga", 0.6674, 0.346, 0.6313], ["O", 0.5405, 0.004, 0.4605], ["Ga", 0.7629, 0.0908, 0.655], ["Ga", 0.1659, 0.112, 0.9321], ["Ga", 0.6896, 0.1069, 0.487], ["O", 0.606, 0.4834, 0.7285], ["O", 0.3075, 0.5883, 0.9651], ["O", 0.8514, 0.5495, 0.6729], ["Ga", 0.1714, 0.4026, 0.6422], ["O", 0.1801, 0.4727, 0.9134], ["O", 0.3795, 0.9903, 0.8614], ["Ga", 0.6186, 0.3774, 0.4908], ["O", 0.4986, 0.4609, 0.4579], ["Ga", 0.9846, 0.6112, 0.4959], ["Ga", 0.9845, 0.041, 0.8509], ["Ga", 0.8985, 0.9662, 0.7372], ["Ga", 0.2335, 0.8882, 0.6622], ["O", 0.2264, 0.7082, 0.4496], ["Ga", 0.7672, 0.0421, 0.5625], ["O", 0.7712, 0.8415, 0.4332], ["O", 0.2032, 0.2215, 0.7484], ["N", 0.6505, 0.7621, 0.6532], ["O", 0.0876, 0.002, 0.8069], ["O", 0.1243, 0.0136, 0.6509], ["O", 0.0075, 0.3837, 0.8741], ["Ga", 0.8073, 0.7046, 0.931], ["O", 0.0282, 0.5545, 0.4475], ["N", 0.8641, 0.8238, 0.9702], ["O", 0.8221, 0.6845, 0.8141], ["O", 0.5996, 0.6517, 0.987], ["O", 0.5416, 0.2452, 0.6134], ["O", 0.0052, 0.5498, 0.597], ["O", 0.5938, 0.0502, 0.6649], ["N", 0.7175, 0.4379, 0.8533], ["Ga", 0.0134, 0.9923, 0.6091], ["O", 0.6612, 0.1649, 0.5432], ["O", 0.5184, 0.2242, 0.8702], ["O", 0.4794, 0.3084, 0.5201], ["O", 0.3161, 0.7351, 0.7963], ["Ga", 0.9499, 0.7349, 0.8505], ["O", 0.3027, 0.9734, 0.7799], ["O", 0.5137, 0.4746, 0.9098], ["Hf", 0.1357, 0.4681, 0.5514], ["N", 0.7718, 0.9779, 0.7741], ["O", 0.3455, 0.1398, 0.5906], ["O", 0.9337, 0.6435, 0.8952], ["N", 0.8756, 0.0996, 0.6081], ["O", 0.2814, 0.5224, 0.5124], ["O", 0.3822, 0.8724, 0.4246], ["O", 0.571, 0.751, 0.5062], ["O", 0.2915, 0.3, 0.4482], ["O", 0.2523, 0.4985, 0.6012], ["Hf", 0.6397, 0.1433, 0.9151], ["Ga", 0.538, 0.841, 0.6161], ["O", 0.9617, 0.5344, 0.75], ["Ga", 0.6773, 0.446, 0.9126], ["O", 0.6856, 0.0496, 0.8614], ["O", 0.4874, 0.2876, 0.7006], ["O", 0.3843, 0.6011, 0.6655], ["O", 0.8919, 0.8954, 0.8584], ["O", 0.7056, 0.4924, 0.5207], ["Ga", 0.3709, 0.9264, 0.7314], ["Ga", 0.4908, 0.8917, 0.5016], ["O", 0.2666, 0.2331, 0.9077], ["O", 0.2153, 0.304, 0.5312], ["O", 0.0346, 0.6363, 0.9697], ["O", 0.7761, 0.2568, 0.6646], ["Ga", 0.4999, 0.1849, 0.5594], ["O", 0.5359, 0.8825, 0.7324], ["O", 0.7339, 0.7242, 0.7376], ["Ga", 0.6894, 0.6084, 0.8415], ["Ga", 0.8885, 0.6778, 0.7616], ["Ga", 0.8635, 0.8783, 0.4769], ["O", 0.4733, 0.3809, 0.7935], ["O", 0.0846, 0.3054, 0.598], ["O", 0.9718, 0.3513, 0.9636]]}, "structure_after_r2scan": {"lattice_angstrom": [[10.88, 0.0, 0.0], [0.0, 10.88, 0.0], [0.0, 0.0, 33.232]], "sites_fractional": [["Si", 0.0322, 0.0147, 0.4137], ["Si", 0.2269, 0.233, 0.4107], ["Si", 0.9745, 0.4847, 0.4087], ["Si", 0.2778, 0.7731, 0.4093], ["Si", 0.4846, 0.9771, 0.4122], ["Si", 0.7643, 0.2807, 0.4139], ["Si", 0.5305, 0.5242, 0.4131], ["Si", 0.7227, 0.7387, 0.4034], ["Si", 0.1199, 0.3742, 0.3695], ["Si", 0.3771, 0.1272, 0.3721], ["Si", 0.1321, 0.8784, 0.3689], ["Si", 0.3788, 0.6222, 0.3711], ["Si", 0.6278, 0.38, 0.3693], ["Si", 0.8731, 0.1226, 0.3755], ["Si", 0.6141, 0.8768, 0.3648], ["Si", 0.8734, 0.6282, 0.3674], ["Si", 0.9949, 0.2463, 0.3295], ["Si", 0.2553, 0.0029, 0.3281], ["Si", 0.0031, 0.7528, 0.3283], ["Si", 0.2497, 0.4988, 0.3294], ["Si", 0.501, 0.2511, 0.3295], ["Si", 0.7516, 0.003, 0.3293], ["Si", 0.4941, 0.7458, 0.3265], ["Si", 0.7506, 0.5016, 0.3269], ["Si", 0.125, 0.125, 0.2865], ["Si", 0.375, 0.375, 0.2865], ["Si", 0.125, 0.625, 0.2865], ["Si", 0.375, 0.875, 0.2865], ["Si", 0.625, 0.125, 0.2865], ["Si", 0.875, 0.375, 0.2865], ["Si", 0.625, 0.625, 0.2865], ["Si", 0.875, 0.875, 0.2865], ["Si", 0.0, 0.0, 0.2455], ["Si", 0.25, 0.25, 0.2455], ["Si", 0.0, 0.5, 0.2455], ["Si", 0.25, 0.75, 0.2455], ["Si", 0.5, 0.0, 0.2455], ["Si", 0.75, 0.25, 0.2455], ["Si", 0.5, 0.5, 0.2455], ["Si", 0.75, 0.75, 0.2455], ["Si", 0.125, 0.375, 0.2046], ["Si", 0.375, 0.125, 0.2046], ["Si", 0.125, 0.875, 0.2046], ["Si", 0.375, 0.625, 0.2046], ["Si", 0.625, 0.375, 0.2046], ["Si", 0.875, 0.125, 0.2046], ["Si", 0.625, 0.875, 0.2046], ["Si", 0.875, 0.625, 0.2046], ["Si", 0.0, 0.25, 0.1637], ["Si", 0.25, 0.0, 0.1637], ["Si", 0.0, 0.75, 0.1637], ["Si", 0.25, 0.5, 0.1637], ["Si", 0.5, 0.25, 0.1637], ["Si", 0.75, 0.0, 0.1637], ["Si", 0.5, 0.75, 0.1637], ["Si", 0.75, 0.5, 0.1637], ["Si", 0.125, 0.125, 0.1228], ["Si", 0.375, 0.375, 0.1228], ["Si", 0.125, 0.625, 0.1228], ["Si", 0.375, 0.875, 0.1228], ["Si", 0.625, 0.125, 0.1228], ["Si", 0.875, 0.375, 0.1228], ["Si", 0.625, 0.625, 0.1228], ["Si", 0.875, 0.875, 0.1228], ["Si", 0.0038, 0.9982, 0.0776], ["Si", 0.2506, 0.2472, 0.0801], ["Si", 0.9983, 0.5006, 0.0815], ["Si", 0.2427, 0.7519, 0.0824], ["Si", 0.5027, 0.003, 0.0812], ["Si", 0.7526, 0.2447, 0.0777], ["Si", 0.5095, 0.4914, 0.0843], ["Si", 0.748, 0.7537, 0.0838], ["Si", 0.1307, 0.385, 0.0402], ["Si", 0.3719, 0.1124, 0.0375], ["Si", 0.1267, 0.8664, 0.0338], ["Si", 0.3804, 0.6222, 0.0509], ["Si", 0.6261, 0.3766, 0.0366], ["Si", 0.8768, 0.1171, 0.0327], ["Si", 0.6369, 0.8837, 0.0415], ["Si", 0.862, 0.6244, 0.0434], ["Si", 0.0136, 0.2561, 0.9991], ["Si", 0.2962, 0.9467, 0.9937], ["Si", 0.9731, 0.744, 0.9991], ["Si", 0.2935, 0.4921, 0.004], ["Si", 0.4753, 0.2649, 0.0006], ["Si", 0.7754, 0.9522, 0.989], ["Si", 0.5016, 0.7487, 0.0126], ["Si", 0.708, 0.5478, 0.9979], ["O", 0.7564, 0.6565, 0.5732], ["Ga", 0.772, 0.7838, 0.6093], ["O", 0.6737, 0.9165, 0.5912], ["Ga", 0.5719, 0.3361, 0.8347], ["Ga", 0.9781, 0.4867, 0.6978], ["O", 0.0173, 0.3251, 0.672], ["O", 0.3848, 0.9446, 0.6298], ["Ga", 0.1726, 0.346, 0.8719], ["Hf", 0.1345, 0.1676, 0.6963], ["O", 0.6347, 0.6305, 0.424], ["O", 0.0058, 0.0735, 0.722], ["O", 0.8728, 0.1755, 0.8326], ["O", 0.9388, 0.833, 0.6038], ["O", 0.1294, 0.1257, 0.4252], ["O", 0.53, 0.2106, 0.9582], ["Ga", 0.4521, 0.4637, 0.6917], ["O", 0.9748, 0.8168, 0.749], ["Ga", 0.1823, 0.1949, 0.5692], ["N", 0.7706, 0.5352, 0.9488], ["O", 0.0792, 0.7368, 0.8214], ["O", 0.5867, 0.8475, 0.8214], ["O", 0.707, 0.0096, 0.9486], ["Ga", 0.2447, 0.6957, 0.5015], ["Ga", 0.5578, 0.3275, 0.7495], ["Ga", 0.3513, 0.1499, 0.8677], ["Ga", 0.6928, 0.6672, 0.5179], ["O", 0.2859, 0.4741, 0.8481], ["Hf", 0.1411, 0.8407, 0.7795], ["O", 0.3111, 0.0568, 0.6949], ["N", 0.7868, 0.9934, 0.5097], ["Ga", 0.0483, 0.7107, 0.5855], ["Hf", 0.3436, 0.5518, 0.9087], ["O", 0.5195, 0.6199, 0.8219], ["N", 0.238, 0.8085, 0.7119], ["O", 0.3673, 0.7162, 0.885], ["O", 0.8481, 0.7175, 0.498], ["O", 0.0023, 0.9383, 0.4541], ["Hf", 0.3087, 0.9358, 0.5701], ["O", 0.1335, 0.5349, 0.6792], ["Ga", 0.6524, 0.8507, 0.7703], ["O", 0.4558, 0.0103, 0.5428], ["O", 0.3388, 0.5289, 0.7382], ["N", 0.6888, 0.254, 0.4586], ["Ga", 0.1949, 0.1224, 0.7899], ["O", 0.4059, 0.8411, 0.9881], ["Ga", 0.6333, 0.9041, 0.6876], ["Hf", 0.3687, 0.5453, 0.8002], ["O", 0.3181, 0.8445, 0.5166], ["O", 0.5856, 0.4862, 0.6505], ["Ga", 0.8401, 0.5053, 0.5647], ["O", 0.2613, 0.2717, 0.6571], ["O", 0.0393, 0.0879, 0.8964], ["Ga", 0.3223, 0.6457, 0.6134], ["O", 0.3741, 0.3714, 0.9899], ["O", 0.9545, 0.4641, 0.5247], ["Ga", 0.341, 0.3805, 0.4917], ["O", 0.6925, 0.7338, 0.8859], ["O", 0.7465, 0.2782, 0.9097], ["Hf", 0.4142, 0.1543, 0.6514], ["Hf", 0.6826, 0.6031, 0.6885], ["Ga", 0.8476, 0.3202, 0.8626], ["N", 0.1012, 0.6718, 0.5327], ["O", 0.7962, 0.3761, 0.5969], ["O", 0.2653, 0.9862, 0.9479], ["O", 0.7952, 0.9621, 0.688], ["O", 0.6455, 0.2418, 0.7896], ["O", 0.237, 0.2207, 0.8316], ["Ga", 0.7134, 0.884, 0.8597], ["Hf", 0.9984, 0.4976, 0.9321], ["O", 0.4191, 0.7537, 0.5848], ["O", 0.1344, 0.0254, 0.5683], ["Ga", 0.9124, 0.2758, 0.6234], ["O", 0.1092, 0.1576, 0.9812], ["O", 0.1941, 0.777, 0.6138], ["Ga", 0.7327, 0.1065, 0.8086], ["O", 0.8719, 0.3832, 0.423], ["Hf", 0.4074, 0.8211, 0.8407], ["Ga", 0.2541, 0.6353, 0.7046], ["Ga", 0.6584, 0.3492, 0.6297], ["O", 0.5382, 0.0085, 0.4596], ["Ga", 0.7545, 0.0937, 0.6542], ["Ga", 0.1604, 0.108, 0.9326], ["Ga", 0.6843, 0.1079, 0.4859], ["O", 0.594, 0.4869, 0.7283], ["O", 0.3013, 0.5835, 0.9652], ["O", 0.8416, 0.5521, 0.6733], ["Ga", 0.1622, 0.4045, 0.6407], ["O", 0.1713, 0.4679, 0.9142], ["O", 0.3727, 0.9861, 0.8598], ["Ga", 0.6141, 0.379, 0.4899], ["O", 0.4943, 0.464, 0.4575], ["Ga", 0.9785, 0.6126, 0.4946], ["Ga", 0.9749, 0.0401, 0.851], ["Ga", 0.8894, 0.9676, 0.7369], ["Ga", 0.2235, 0.8889, 0.6605], ["O", 0.2226, 0.7097, 0.4486], ["Ga", 0.7601, 0.0448, 0.5617], ["O", 0.7664, 0.8435, 0.4338], ["O", 0.1908, 0.2239, 0.7472], ["N", 0.6422, 0.7647, 0.6522], ["O", 0.0748, 0.0038, 0.8059], ["O", 0.1145, 0.015, 0.6498], ["O", 0.9973, 0.3818, 0.8744], ["Ga", 0.8002, 0.7043, 0.9319], ["O", 0.0302, 0.5518, 0.4478], ["N", 0.8589, 0.8239, 0.9708], ["O", 0.8156, 0.6782, 0.8143], ["O", 0.5957, 0.6508, 0.9882], ["O", 0.5311, 0.2499, 0.6123], ["O", 0.9962, 0.5517, 0.596], ["O", 0.5844, 0.0541, 0.6628], ["N", 0.7063, 0.4377, 0.8541], ["Ga", 0.0052, 0.9943, 0.6075], ["O", 0.6532, 0.1659, 0.5424], ["O", 0.5082, 0.2209, 0.8697], ["O", 0.4743, 0.3143, 0.5199], ["O", 0.3074, 0.7373, 0.7964], ["Ga", 0.9423, 0.7317, 0.8506], ["O", 0.2897, 0.9766, 0.7781], ["O", 0.5044, 0.4718, 0.9094], ["Hf", 0.1282, 0.4703, 0.55], ["N", 0.7648, 0.9772, 0.7749], ["O", 0.3366, 0.1428, 0.5889], ["O", 0.926, 0.6429, 0.8957], ["N", 0.8672, 0.1019, 0.6075], ["O", 0.2766, 0.5256, 0.5122], ["O", 0.3826, 0.8729, 0.4265], ["O", 0.5626, 0.7551, 0.506], ["O", 0.2897, 0.2998, 0.4482], ["O", 0.2431, 0.501, 0.6002], ["Hf", 0.6315, 0.1417, 0.9156], ["Ga", 0.5302, 0.843, 0.6144], ["O", 0.9568, 0.5369, 0.749], ["Ga", 0.6682, 0.4442, 0.9137], ["O", 0.6763, 0.0472, 0.8614], ["O", 0.4763, 0.2901, 0.7001], ["O", 0.3754, 0.6027, 0.6649], ["O", 0.884, 0.8929, 0.8576], ["O", 0.6987, 0.4963, 0.5198], ["Ga", 0.36, 0.9289, 0.7303], ["Ga", 0.482, 0.895, 0.4995], ["O", 0.2576, 0.2289, 0.9066], ["O", 0.2086, 0.3084, 0.5301], ["O", 0.0284, 0.6352, 0.9697], ["O", 0.7669, 0.2597, 0.6629], ["Ga", 0.4917, 0.1881, 0.5579], ["O", 0.5266, 0.8869, 0.7315], ["O", 0.7236, 0.7222, 0.7379], ["Ga", 0.6787, 0.6083, 0.8418], ["Ga", 0.8787, 0.677, 0.7616], ["Ga", 0.8607, 0.881, 0.4768], ["O", 0.4645, 0.3837, 0.7937], ["O", 0.075, 0.3078, 0.5964], ["O", 0.9615, 0.3508, 0.9648]]}, "definitions": "The barrier for holes is the channel's valence edge less the insulator's, and that for electrons is the insulator's conduction edge less the channel's. By our own rule, the glass's valence edge passes over one filled level for every 20 anions, which in oxides usually puts it 0.2 to 0.7 eV under the highest, and with nitrogen can put it further. Its conduction edge passes over up to as many empty levels that are spread over fewer than ten atoms.", "notes_on_the_results": {"why_null": "Most of this design's stacks have no gap, so charge can cross their interfaces and pin the line-up. The mean barriers are left null, as are those of each stack with no gap."}, "run_times": ["r²SCAN and HSE06 on the channel's crystal in our DFT code (8 atoms): 26 s on 16 vCPUs (Intel Xeon).", "melt, quench and vibrations of the glass with PET-MAD, 6 runs (116 atoms): 2,248 to 2,426 s each on 4 vCPUs (AMD EPYC).", "r²SCAN relaxation of the glass in our DFT code, 6 runs (116 atoms): 146 to 1,427 s each on 16 vCPUs (AMD EPYC, Intel Xeon).", "levels of the glass in our DFT code, once with HSE06 and twice with dielectric-dependent PBE0, 6 runs (116 atoms): 472 to 779 s each on 16 vCPUs (AMD EPYC, Intel Xeon).", "melt and quench of the insulator on the channel with PET-MAD, 10 runs (242 atoms): 514 to 1,281 s each on 16 vCPUs (AMD EPYC, Intel Xeon).", "r²SCAN relaxation of the stack in our DFT code, 10 runs (242 atoms): 130 to 338 s each on 16 vCPUs (AMD EPYC, Intel Xeon)."]}